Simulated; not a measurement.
{"formula": "NaMnVO4", "space_group": "Pnma", "property": "orbital make-up of the electronic states", "method": {"name": "r²SCAN+U (U = 1.7 eV on Mn and 1 eV on V), with Löwdin's projections of the states", "program": "our DFT code", "known_error": "In our tests on eleven compounds of Cr to Ni, VASP's U, which acts on other orbitals than our DFT code's, gave the d states 1 to 9 points more of the valence edge, in one made the lowest empty state another band's, and moved the d states' centre up by up to 0.4 eV and the anion's p down by up to 0.6 in the five where those were compared, while another choice of orbitals often changes a share by 10 to 60% of itself."}, "notes": ["Our DFT code projects the states on free atoms' orbitals, made orthogonal by Löwdin's method, and our own script averages over energy, so counts and shares are approximate.", "A shell's centre is the mean energy of the middle 80% of its filled states, over all its element's atoms, and its marks are the means around their 10% and 90% points. Its count includes its share of the bonds, so a formally empty shell has one too.", "What a shell has below the lowest energy that is counted, as in the 2s bands of N, O and F, is left out, so its count can be short.", "Energies are from the valence-band top, and states are counted down to −12 eV. A shell may have gaps between its marks, so its centre is a mean and needn't be a level. Weight in a distant band can pull a mark far out, and the centre too.", "The U lowers the filled states of the shell that it acts on and raises the empty ones, so these figures depend on its size.", "The shares of the highest filled and the lowest empty state are means over any states that are degenerate with them. Those within 0.3 eV can differ, since a flatter band nearby can outweigh that state.", "The rest of the states lies in shells that aren't named, such as most elements' outer s, or in no orbital, as between the atoms. Most metals' empty p shells aren't projected on, so their neighbours' counts and shares take in part of that weight.", "The remaining notes are on the crystal's structure and ground state.", "In our tests on oxides of divalent Mn or Ni, the gap in r²SCAN with a U was mostly too narrow, by up to 1.8 eV.", "r²SCAN+U can choose the wrong magnetic order, or give one to a crystal that really has none."], "structure": {"cell": {"a": 9.549, "b": 6.856, "c": 5.29}, "sites": [["Na", "4c", 0.1472, 0.25, 0.4859], ["Mn", "4a", 0, 0, 0], ["V", "4c", 0.3199, 0.25, 0.9801], ["O", "4c", 0.1375, 0.25, 0.9396], ["O", "4c", 0.3774, 0.25, 0.2911], ["O", "8d", 0.1149, 0.5535, 0.3265]], "relaxed_in": "r²SCAN+U (U = 1.7 eV on Mn and 1 eV on V)", "starting_structure": "a measured one from the Crystallography Open Database"}, "values": {"filled_shells": {"Mn 3d": {"electrons_per_atom": 5.1, "centre_eV": -2.45, "lower_mark_eV": -4.9, "upper_mark_eV": -0.4}, "V 3d": {"electrons_per_atom": 3.0, "centre_eV": -4.36, "lower_mark_eV": -5.4, "upper_mark_eV": -2.3}, "O 2p": {"electrons_per_atom": 5.0, "centre_eV": -3.49, "lower_mark_eV": -5.2, "upper_mark_eV": -1.7}}, "shares_within_0.3_eV_of_the_valence_band_top_percent": {"Mn 3d": 52, "O 2p": 35, "V 3d": 8, "the rest": 5}, "shares_within_0.3_eV_of_the_conduction_band_bottom_percent": {"V 3d": 68, "O 2p": 23, "Mn 3d": 3, "the rest": 6}, "shares_of_the_highest_filled_state_percent": {"Mn 3d": 51, "O 2p": 38, "V 3d": 7, "the rest": 5}, "shares_of_the_lowest_empty_state_percent": {"V 3d": 69, "O 2p": 18, "Mn 3d": 5, "the rest": 8}}, "ground_state": {"method": "r²SCAN+U", "program": "our DFT code", "energy_above_hull_meV_per_atom": 0, "magnetic_order": "antiferromagnetic"}, "run_times": {"this_property": ["Our DFT code, r²SCAN+U single point with density of states (56 atoms, 36 k-points, 288-point k-mesh for the density of states, spin-polarised): 6.9 min on 16 vCPUs (AMD EPYC)."]}}